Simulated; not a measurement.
{"material": "SrGe on InAlP₂(001)", "family": "metallic compounds on III–V and II–VI semiconductors", "design": {"semiconductor": "InAlP2", "face": "(001)", "contact": "SrGe"}, "name": "SrGe on InAlP₂(001)", "semiconductor": "InAlP2", "semiconductor_face": "(001)", "contact": "SrGe", "contact_structure": "relaxed from COD 2311053", "contact_space_group": "Cmcm", "spin": "none, so any magnetic order is left out", "terminating_element": null, "segregated_element": null, "method": "Periodic cells of alternating semiconductor and contact, each with two interfaces and its own orientation of the contact, which takes the strain. The learned potential PET-MAD chose each cell's endings and arrangement. Our DFT code then relaxed all but the semiconductor's middle in r²SCAN (PAW, 480 eV). A barrier joins r²SCAN's Fermi level to the bulk's HSE06 band edges through the electrostatic potential in that middle, with spin–orbit coupling in the valence edge. It and the interface energy are means of the cell's two interfaces. The interface energy is against the bulk semiconductor and the strained contact, whose strain energy is the learned potential's, at the chemical potentials given, which are in the middle of any range that is left free, and against the pure element for any added atoms. That with no reservoir has each cell at the potentials that favour it least, of those that the two crystals allow with the difference between the two mixed elements held as given. A relaxation has settled once its forces are under 0.12 eV/Å and the next step promises under 0.03 eV, or once they are under 0.35 eV/Å and two steps have gained under 0.03 eV.", "check_against_measurements": {"summary": "This method failed its comparison with measurements on such contacts. Against 47 published barriers of cleanly laid contacts on III–V crystals, nearly all pure metals and two on an antimony-covered face, it was 0.30 eV off (root mean square), and 0.19 eV too low on average. The difference between two contacts on one crystal was 0.22 eV off, which is worse than the 0.17 eV of predicting none, though the difference between two semiconductors under one metal did beat that. These compounds, the ordered alloys and interface energies are unchecked. So these values are this method's, and aren't known to be a real contact's.", "properties": {}}, "notes": ["every interface is clean and at 0 K; the search lets the outer 3 to 4 Å of each crystal mix, which for a reactive metal can take up most or all of the contact, as that may be only 11 Å thick", "the search is short and can miss the lowest arrangement, and the barriers have no image lowering or band bending", "the k-mesh is shifted to leave out the zone's centre, so states at a band's very edge aren't sampled; a negative barrier means that the Fermi level lies in the band, and its size is rough", "VASP supplied the band edges' small steps from the k-mesh to the true extrema, and the spin–orbit shift", "the two mixed elements' chemical potentials differ as the energies of formation of InP and AlP do, or as nearly as the contact allows", "InAlP₂ is an ordered crystal, which stands for the alloy with equal parts"], "caution": "Some of these results are doubtful; see the notes after them.", "electron_barrier_eV": 1.42, "hole_barrier_eV": 0.81, "hse06_band_gap_eV": 2.23, "interface_energy_J_per_m2": -0.32, "interface_energy_with_no_reservoir_J_per_m2": 0.25, "values_are": "means over the cells", "cells_without_a_result": 0, "barrier_standard_error_eV": 0.14, "barrier_standard_error_is": "from the 0.14 eV by which such a contact's cells usually scatter", "chemical_potentials_against_the_elements_eV": {"In": -0.36, "Al": -1.1, "P": -0.36, "Sr": -0.73, "Ge": -0.73}, "cells": [{"contact_face": "(110)", "contact_strains_percent": [-2.7, -4.2], "area_angstrom2": 96.6, "formula": "Al24Ge24In24P55Sr30", "electron_barrier_eV": 1.42, "hole_barrier_eV": 0.81, "interface_energy_J_per_m2": -0.32, "rough_electron_barriers_at_the_semiconductors_upper_and_lower_faces_from_the_field_in_its_middle_eV": [1.55, 1.3], "k_mesh": [4, 2, 1], "largest_force_eV_per_angstrom": 0.065, "relaxation_settled": true, "thickest_mixed_layer_angstrom": 1.2, "contact_atoms": 54, "contact_atoms_over_3.6_angstrom_from_the_semiconductors": 37, "structure_from_the_learned_potential": {"lattice_angstrom": [[8.024, 0.0, 0.0], [0.0, 12.035, 0.0], [-1.996, 1.815, 40.293]], "species": ["Ge", "Ge", "Ge", "Ge", "Ge", "Ge", "Ge", "Ge", "P", "Sr", "Sr", "Sr", "Sr", "Sr", "Sr", "P", "P", "P", "P", "P", "P", "In", "In", "In", "In", "In", "In", "P", "P", "P", "P", "P", "P", "Al", "Al", "Al", "Al", "Al", "Al", "P", "P", "P", "P", "P", "P", "In", "In", "In", "In", "In", "In", "P", "P", "P", "P", "P", "P", "Al", "Al", "Al", "Al", "Al", "Al", "P", "P", "P", "P", "P", "P", "In", "In", "In", "In", "In", "In", "P", "P", "P", "P", "P", "P", "Al", "Al", "Al", "Al", "Al", "Al", "P", "P", "P", "P", "P", "P", "In", "In", "In", "In", "In", "In", "P", "P", "P", "P", "P", "P", "Al", "Al", "Al", "Al", "Al", "Al", "P", "P", "P", "P", "P", "P", "Sr", "Sr", "Sr", "Sr", "Sr", "Sr", "Sr", "Sr", "Ge", "Ge", "Ge", "Ge", "Ge", "Ge", "Ge", "Ge", "Sr", "Sr", "Sr", "Sr", "Sr", "Sr", "Sr", "Sr", "Ge", "Ge", "Ge", "Ge", "Ge", "Ge", "Ge", "Ge", "Sr", "Sr", "Sr", "Sr", "Sr", "Sr", "Sr", "Sr"], "cartesian_positions_angstrom": [[4.013, 8.776, -15.822], [0.02, 8.775, -15.823], [0.108, 3.04, -15.733], [3.917, 3.04, -15.734], [6.025, 1.776, -15.295], [2.011, 1.508, -15.245], [6.026, 7.418, -15.227], [2.014, 7.407, -15.216], [6.021, 11.96, -13.812], [3.995, 6.021, -12.856], [0.034, 6.02, -12.856], [3.982, 9.934, -12.785], [0.044, 9.935, -12.784], [0.071, 2.015, -12.663], [3.956, 2.015, -12.665], [6.024, 4.068, -11.57], [6.025, 8.001, -11.545], [2.013, 4.046, -11.481], [2.013, 7.999, -11.463], [6.035, 0.021, -11.5], [2.018, 11.981, -11.466], [6.019, 6.026, -9.864], [2.007, 6.015, -9.83], [6.017, 9.874, -9.837], [2.008, 2.002, -9.843], [2.007, 10.004, -9.823], [6.017, 2.191, -9.844], [4.024, 6.024, -8.288], [8.015, 6.025, -8.288], [-0.002, 2.016, -8.299], [4.016, 2.016, -8.296], [8.017, 10.034, -8.283], [4.02, 10.033, -8.282], [4.018, 4.028, -6.99], [8.025, 4.028, -6.991], [8.014, 12.043, -7.0], [4.029, 12.043, -6.999], [8.021, 8.022, -6.987], [4.021, 8.02, -6.986], [6.022, 0.001, -5.69], [6.022, 4.008, -5.691], [6.022, 8.023, -5.685], [2.01, 0.002, -5.711], [2.01, 4.01, -5.697], [2.009, 8.026, -5.696], [6.018, 10.03, -4.14], [6.018, 2.006, -4.14], [6.018, 6.018, -4.14], [2.006, 10.03, -4.14], [2.006, 2.006, -4.14], [2.006, 6.018, -4.14], [0.0, 10.03, -2.588], [0.0, 2.006, -2.588], [0.0, 6.018, -2.588], [4.012, 10.03, -2.588], [4.012, 2.006, -2.588], [4.012, 6.018, -2.588], [0.0, 0.0, -1.294], [0.0, 4.012, -1.294], [0.0, 8.024, -1.294], [4.012, 12.035, -1.294], [4.012, 4.012, -1.294], [4.012, 8.024, -1.294], [6.018, 0.0, 0.0], [6.018, 4.012, 0.0], [6.018, 8.024, 0.0], [2.006, 0.0, 0.0], [2.006, 4.012, 0.0], [2.006, 8.024, 0.0], [6.018, 10.03, 1.552], [6.018, 2.006, 1.552], [6.018, 6.018, 1.552], [2.006, 10.03, 1.552], [2.006, 2.006, 1.552], [2.006, 6.018, 1.552], [0.0, 10.03, 3.104], [0.0, 2.006, 3.104], [0.0, 6.018, 3.104], [4.012, 10.03, 3.104], [4.012, 2.006, 3.104], [4.012, 6.018, 3.104], [0.0, 0.0, 4.398], [0.0, 4.012, 4.398], [0.0, 8.024, 4.398], [4.012, 12.035, 4.398], [4.012, 4.012, 4.398], [4.012, 8.024, 4.398], [6.018, 0.045, 5.68], [6.018, 4.016, 5.702], [6.018, 7.959, 5.679], [2.006, 0.045, 5.68], [2.006, 4.015, 5.702], [2.006, 7.959, 5.679], [2.002, 10.019, 7.135], [6.014, 10.018, 7.135], [2.002, 2.035, 7.299], [6.014, 2.035, 7.299], [2.003, 5.986, 7.322], [6.014, 5.986, 7.322], [-0.003, 10.009, 8.628], [4.008, 10.009, 8.628], [4.009, 1.998, 8.869], [8.02, 1.998, 8.869], [4.01, 6.011, 8.901], [8.021, 6.01, 8.9], [4.01, 11.89, 10.028], [8.022, 11.89, 10.028], [0.003, 8.156, 10.076], [4.014, 8.157, 10.076], [4.012, 3.993, 10.223], [8.024, 3.993, 10.223], [2.004, 11.914, 11.356], [6.016, 11.914, 11.356], [2.009, 8.133, 11.413], [6.02, 8.133, 11.412], [2.006, 3.981, 11.706], [6.018, 3.981, 11.706], [4.015, 6.388, 12.735], [0.003, 6.388, 12.735], [4.013, 1.539, 12.725], [0.001, 1.539, 12.725], [2.03, 10.092, 13.737], [6.04, 10.092, 13.737], [6.03, 4.008, 14.648], [2.018, 4.008, 14.648], [2.023, 7.084, 15.494], [6.034, 7.084, 15.494], [2.025, 1.053, 15.554], [6.036, 1.053, 15.554], [4.031, 11.564, 15.945], [0.019, 11.564, 15.943], [4.027, 5.659, 16.228], [0.015, 5.659, 16.228], [0.015, 2.564, 17.58], [0.016, 8.688, 17.368], [4.027, 2.566, 17.582], [4.027, 8.687, 17.368], [6.033, 11.818, 18.648], [6.034, 5.845, 18.718], [2.022, 11.818, 18.648], [2.02, 5.845, 18.718], [6.037, 8.883, 19.961], [6.034, 2.805, 20.07], [2.024, 8.883, 19.961], [2.023, 2.805, 20.07], [0.017, 7.425, 20.626], [0.017, 1.343, 20.714], [4.029, 7.424, 20.625], [4.029, 1.348, 20.737], [0.015, 4.406, 21.944], [0.018, 10.464, 21.93], [4.027, 4.423, 21.938], [4.029, 10.456, 21.932], [6.02, 1.571, 23.5], [6.031, 7.598, 23.189], [2.033, 1.573, 23.503], [2.023, 7.598, 23.188]]}, "structure_relaxed_in_r2scan": {"lattice_angstrom": [[8.024, 0.0, 0.0], [0.0, 12.035, 0.0], [-1.995, 1.815, 40.314]], "species": ["Ge", "Ge", "Ge", "Ge", "Ge", "Ge", "Ge", "Ge", "P", "Sr", "Sr", "Sr", "Sr", "Sr", "Sr", "P", "P", "P", "P", "P", "P", "In", "In", "In", "In", "In", "In", "P", "P", "P", "P", "P", "P", "Al", "Al", "Al", "Al", "Al", "Al", "P", "P", "P", "P", "P", "P", "In", "In", "In", "In", "In", "In", "P", "P", "P", "P", "P", "P", "Al", "Al", "Al", "Al", "Al", "Al", "P", "P", "P", "P", "P", "P", "In", "In", "In", "In", "In", "In", "P", "P", "P", "P", "P", "P", "Al", "Al", "Al", "Al", "Al", "Al", "P", "P", "P", "P", "P", "P", "In", "In", "In", "In", "In", "In", "P", "P", "P", "P", "P", "P", "Al", "Al", "Al", "Al", "Al", "Al", "P", "P", "P", "P", "P", "P", "Sr", "Sr", "Sr", "Sr", "Sr", "Sr", "Sr", "Sr", "Ge", "Ge", "Ge", "Ge", "Ge", "Ge", "Ge", "Ge", "Sr", "Sr", "Sr", "Sr", "Sr", "Sr", "Sr", "Sr", "Ge", "Ge", "Ge", "Ge", "Ge", "Ge", "Ge", "Ge", "Sr", "Sr", "Sr", "Sr", "Sr", "Sr", "Sr", "Sr"], "cartesian_positions_angstrom": [[4.016, 8.805, -15.823], [0.01, 8.804, -15.823], [0.1, 3.06, -15.764], [3.924, 3.059, -15.764], [6.024, 1.753, -15.315], [2.012, 1.556, -15.246], [6.025, 7.43, -15.22], [2.013, 7.439, -15.203], [6.022, 11.947, -13.873], [3.992, 6.01, -12.838], [0.029, 6.01, -12.838], [3.978, 9.942, -12.753], [0.043, 9.942, -12.753], [0.062, 2.013, -12.662], [3.96, 2.013, -12.662], [6.022, 4.06, -11.565], [6.022, 7.994, -11.55], [2.01, 4.033, -11.485], [2.01, 7.991, -11.474], [6.025, 0.025, -11.523], [2.012, 11.979, -11.473], [6.021, 6.016, -9.869], [2.009, 6.002, -9.838], [6.02, 9.877, -9.844], [2.009, 1.994, -9.845], [2.009, 10.002, -9.833], [6.02, 2.174, -9.848], [4.024, 6.021, -8.294], [8.017, 6.021, -8.294], [-0.002, 2.01, -8.303], [4.02, 2.011, -8.303], [8.018, 10.03, -8.294], [4.023, 10.03, -8.294], [4.017, 4.023, -6.995], [8.023, 4.023, -6.995], [8.013, 12.039, -7.001], [4.027, 12.039, -7.001], [8.019, 8.018, -6.992], [4.021, 8.018, -6.992], [6.02, 0.001, -5.692], [6.02, 4.01, -5.693], [6.02, 8.023, -5.687], [2.008, 0.001, -5.71], [2.008, 4.011, -5.698], [2.008, 8.027, -5.699], [6.018, 10.03, -4.14], [6.018, 2.006, -4.14], [6.018, 6.018, -4.14], [2.006, 10.03, -4.14], [2.006, 2.006, -4.14], [2.006, 6.018, -4.14], [0.0, 10.03, -2.588], [0.0, 2.006, -2.588], [0.0, 6.018, -2.588], [4.012, 10.03, -2.588], [4.012, 2.006, -2.588], [4.012, 6.018, -2.588], [0.0, 0.0, -1.294], [0.0, 4.012, -1.294], [0.0, 8.024, -1.294], [4.012, 12.035, -1.294], [4.012, 4.012, -1.294], [4.012, 8.024, -1.294], [6.018, 0.0, 0.0], [6.018, 4.012, 0.0], [6.018, 8.024, 0.0], [2.006, 0.0, 0.0], [2.006, 4.012, 0.0], [2.006, 8.024, 0.0], [6.018, 10.03, 1.552], [6.018, 2.006, 1.552], [6.018, 6.018, 1.552], [2.006, 10.03, 1.552], [2.006, 2.006, 1.552], [2.006, 6.018, 1.552], [0.0, 10.03, 3.104], [0.0, 2.006, 3.104], [0.0, 6.018, 3.104], [4.012, 10.03, 3.104], [4.012, 2.006, 3.104], [4.012, 6.018, 3.104], [0.0, 0.0, 4.398], [0.0, 4.012, 4.398], [0.0, 8.024, 4.398], [4.012, 12.035, 4.398], [4.012, 4.012, 4.398], [4.012, 8.024, 4.398], [6.018, 0.047, 5.69], [6.018, 4.014, 5.714], [6.018, 7.961, 5.689], [2.006, 0.047, 5.69], [2.006, 4.014, 5.714], [2.006, 7.961, 5.689], [2.007, 10.019, 7.132], [6.018, 10.019, 7.133], [2.007, 2.032, 7.301], [6.018, 2.031, 7.301], [2.006, 5.986, 7.321], [6.018, 5.986, 7.32], [0.001, 10.005, 8.632], [4.013, 10.005, 8.632], [4.013, 1.997, 8.87], [8.024, 1.997, 8.87], [4.013, 6.01, 8.894], [8.024, 6.01, 8.894], [4.015, 11.889, 10.009], [8.027, 11.889, 10.009], [0.003, 8.147, 10.06], [4.014, 8.147, 10.06], [4.014, 3.993, 10.196], [8.026, 3.994, 10.196], [2.01, 11.914, 11.349], [6.022, 11.914, 11.349], [2.009, 8.12, 11.402], [6.021, 8.12, 11.402], [2.009, 3.975, 11.681], [6.021, 3.975, 11.681], [4.019, 6.356, 12.703], [0.007, 6.356, 12.703], [4.019, 1.57, 12.673], [0.007, 1.571, 12.672], [2.026, 10.075, 13.672], [6.038, 10.075, 13.672], [6.031, 3.99, 14.613], [2.019, 3.99, 14.613], [2.021, 7.062, 15.498], [6.033, 7.062, 15.498], [2.023, 1.039, 15.545], [6.035, 1.039, 15.545], [4.029, 11.574, 15.961], [0.018, 11.576, 15.964], [4.027, 5.636, 16.235], [0.015, 5.635, 16.234], [0.017, 2.581, 17.55], [0.016, 8.696, 17.36], [4.029, 2.581, 17.553], [4.028, 8.696, 17.36], [6.034, 11.824, 18.656], [6.036, 5.848, 18.728], [2.024, 11.824, 18.656], [2.021, 5.848, 18.728], [6.035, 8.91, 20.004], [6.034, 2.829, 20.096], [2.022, 8.91, 20.004], [2.025, 2.829, 20.096], [0.017, 7.46, 20.644], [0.017, 1.395, 20.742], [4.029, 7.458, 20.642], [4.029, 1.383, 20.737], [0.018, 4.448, 21.995], [0.018, 10.5, 21.981], [4.029, 4.458, 21.994], [4.03, 10.49, 21.978], [6.01, 1.586, 23.56], [6.033, 7.63, 23.238], [2.047, 1.586, 23.561], [2.027, 7.63, 23.238]]}}], "notes_on_the_results": {"notes": ["in cell 1 the two interfaces together are rich in the semiconductor's anions, as the search could choose among a face's endings and add atoms; a real contact with fewer to draw on could have another barrier", "a negative interface energy may mean that the two crystals gain by reacting, or may come from where a free chemical potential was put in its range. The barrier is that of the arrangements found, and another search could give a different one", "the search could add or remove atoms at the chemical potentials given, as if from a reservoir, and the interface energy includes what that gained; had the two crystals been their only source, with pure elements left over or the alloy's proportions shifted, the same cells would give 0.25 J/m², or less if those elements reacted in turn", "along (001) this ordered alloy is a stack of pure planes, and the search tried only three of each face's four endings, so which parent compound's layer meets the contact, and a surplus of up to a plane, may come from that limit or from only a slight preference"]}, "run_times": ["structure search with the learned potential PET-MAD (157 atoms): 449 s on 16 vCPUs (Intel Xeon).", "r²SCAN relaxation in our DFT code (157 atoms): 352 s on 16 vCPUs (Intel Xeon).", "r²SCAN single point in our DFT code (157 atoms): 1,249 s on 16 vCPUs (Intel Xeon)."]}